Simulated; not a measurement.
{"formula": "Ca2PdSn3", "space_group": "Cm", "property": "orbital make-up of the electronic states", "method": {"name": "r²SCAN, with Löwdin's projections of the states", "program": "our DFT code", "known_error": "In our tests on 61 crystals, our DFT code and VASP agreed within 0.05 eV on a centre and 1 point on a share nine times in ten, but another choice of orbitals often changes a share by 10 to 60% of itself, and typically moves a centre by 0.1 eV, or by 0.3 for an early metal's d and 0.7 for a metal's p."}, "notes": ["Our DFT code projects the states on free atoms' orbitals, made orthogonal by Löwdin's method, and our own script averages over energy, so counts and shares are approximate.", "A shell's centre is the mean energy of the middle 80% of its filled states, over all its element's atoms, and its marks are the means around their 10% and 90% points. Its count includes its share of the bonds, so a formally empty shell has one too.", "Energies are from the Fermi level, and states are counted down to −12 eV, or −17 for Sn 5s and Sn 5p. A shell may have gaps between its marks, so its centre is a mean and needn't be a level. Weight in a distant band can pull a mark far out, and the centre too.", "Densities of states are of both spins, and are converged to about 5%, except beside narrow peaks and in dips. Those at the Fermi level are averaged over about 0.1 eV, so beside a steep edge they take in its tail.", "The rest of the states lies in shells that aren't named, such as most elements' outer s, or in no orbital, as between the atoms. Most metals' empty p shells aren't projected on, so their neighbours' counts and shares take in part of that weight.", "The empty d shell of Ca is projected on for the shares, and not for the counts.", "The d shell of Ca is wide enough to take in part of the neighbours' states, so its weight at the Fermi level can be too high.", "These states are calculated without spin–orbit coupling, which would split Sn 5p."], "values": {"filled_shells": {"Pd 4d": {"electrons_per_atom": 9.5, "centre_eV": -3.28, "lower_mark_eV": -4.2, "upper_mark_eV": -2.0}, "Sn 5s": {"electrons_per_atom": 1.6, "centre_eV": -7.59, "lower_mark_eV": -9.9, "upper_mark_eV": -2.6}, "Sn 5p": {"electrons_per_atom": 3.1, "centre_eV": -2.88, "lower_mark_eV": -6.4, "upper_mark_eV": -0.7}}, "states_at_the_fermi_level_per_eV_per_atom": 0.35, "mean_states_per_eV_per_atom_in_ranges_from_the_fermi_level": {"−1.5 to 0 eV": 0.42, "−0.3 to 0 eV": 0.32, "0 to 0.3 eV": 0.47, "0 to 1.5 eV": 0.49}, "shares_at_the_fermi_level_percent": {"Sn 5p": 50, "Ca 3d": 25, "Sn 5s": 8, "Pd 4d": 7, "the rest": 10}, "states_at_the_fermi_level_per_eV_per_atom_of_its_element": {"Ca 3d": 0.27, "Pd 4d": 0.15, "Sn 5s": 0.055, "Sn 5p": 0.36}}, "structure": {"cell": {"a": 10.998, "b": 4.898, "c": 7.669, "beta": 132.47}, "sites": [["Ca", "2a", 0, 0, 0], ["Ca", "2a", 0.0994, 0, 0.5949], ["Pd", "2a", 0.3632, 0, 0.552], ["Sn", "2a", 0.3778, 0, 0.2063], ["Sn", "2a", 0.6782, 0, 0.9541], ["Sn", "2a", 0.7201, 0, 0.4059]], "relaxed_in": "r²SCAN", "starting_structure": "a calculated one from the Alexandria database"}, "ground_state": {"method": "r²SCAN", "program": "our DFT code", "energy_above_hull_meV_per_atom": 54, "magnetic_order": "none"}, "notes_on_the_results": {"notes": ["Within 1.5 eV of the Fermi level the density of states, per eV and atom and averaged over about 0.1 eV, is highest (0.63) at −0.75 eV. Within 1.5 eV of the Fermi level it is lowest (0.31) at −0.35 eV."]}, "run_times": {"this_property": ["Our DFT code, r²SCAN single point with density of states, 2 runs (6 atoms, 9×9×9 k-mesh, 16×16×16 k-mesh for the density of states): 83 to 85 s each on 16 vCPUs (AMD EPYC).", "Of these, the runs added for the analysis of the shells (methods run: r²SCAN) used 22 vCPU-minutes.", "Of these, the runs added for the analysis of the Fermi level (methods run: r²SCAN) used 23 vCPU-minutes.", "A calculation may also rest on runs that weren't added for it."]}}